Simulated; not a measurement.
{"formula": "Sr2In3Ga4Al", "space_group": "P-4m2", "property": "plasma frequency and Fermi velocity", "method": {"name": "r²SCAN", "program": "The DFT code and BoltzTraP2 26.3.1", "known_error": "In our tests on 28 metals, its plasma frequencies missed the measured ones by 13% in the median and were mostly too high, most of all in the magnets Fe and FeSn, at 1.7 and 2.6 times the measured."}, "notes": ["The sums over the Fermi surface are at 300 K, without spin–orbit coupling. The plasma frequency is Drude's, unscreened. All electrons are taken to have one mean free path λ, which isn't calculated. Correlations that make electrons heavier are left out."], "caution": "Some of these results are doubtful; see the notes after them.", "structure": {"cell": {"a": 4.61, "c": 11.332}, "sites": [["Sr", "2g", 0, 0.5, 0.2487], ["In", "1a", 0, 0, 0], ["In", "2g", 0, 0.5, 0.6346], ["Ga", "1c", 0.5, 0.5, 0.5], ["Ga", "1d", 0, 0, 0.5], ["Ga", "2g", 0, 0.5, 0.8694], ["Al", "1b", 0.5, 0.5, 0]], "relaxed_in": "r²SCAN", "starting_structure": "a calculated one from the Alexandria database"}, "values": {"plasma_frequency_eV": 4.0, "rms_fermi_velocity_1e5_m_per_s": 8.63, "resistivity_times_mean_free_path_1e-16_ohm_m2": 28.5, "lowest_plasma_frequency_eV": 2.03, "highest_plasma_frequency_eV": 4.68, "resistivity_times_mean_free_path_along_best_axis_1e-16_ohm_m2": 21.3, "resistivity_times_mean_free_path_along_worst_axis_1e-16_ohm_m2": 87.7}, "ground_state": {"method": "r²SCAN", "program": "dft", "energy_above_hull_meV_per_atom": 49, "magnetic_order": "none"}, "notes_on_the_results": {"notes": ["The plasma frequency is 4.68 eV in the ab plane and 2.03 along c, with a root mean square of 4.00. On their own k-mesh, these sums have 0.20 states per eV and atom at the Fermi level.", "The resistivity times λ is 21.3 × 10⁻¹⁶ Ω m² in the ab plane and 87.7 along c, with a harmonic mean of 28.5.", "These figures aren't quite converged: between the two densest k-meshes that were used, the lowest, the middle and the highest plasma frequency differ by 0.00, 0.17 and 0.17 eV, and their root mean square by 3%.", "A check of the slopes at some points suggests that the interpolation makes the plasma frequency about 4% too low."]}, "run_times": {"this_property": ["r²SCAN single point with band energies (10 atoms, 196 k-points, bands at 40 k-points): 14 s on 4 vCPUs (AMD EPYC).", "r²SCAN single point with band energies, 16 runs (10 atoms, 196 k-points): from 13 s (bands at 92 k-points) to 1.7 min (bands at 2,523 k-points) on 16 vCPUs (AMD EPYC), summing to 13 min.", "BoltzTraP2, band interpolation and Boltzmann transport, 5 runs (10 atoms, 5 bands): from 5 s (40 irreducible k-points) to 23 s (1,386 irreducible k-points) on 4 vCPUs, summing to 51 s.", "BoltzTraP2, band interpolation and Boltzmann transport, 2 runs (10 atoms, 5 bands): 91 s (3,705 irreducible k-points) and 11 min (10,092 irreducible k-points) on 32 vCPUs (AMD EPYC).", "Together these used 10 vCPU-hours."]}}